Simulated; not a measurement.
{"formula": "LuN", "space_group": "Fm-3m", "property": "the gap in a hybrid made for molecules, with unscreened exchange at long range", "method": {"name": "a long-range corrected hybrid, starting from the crystal as relaxed in r²SCAN", "program": "dft", "settings": {"hybrid": "CAM-B3LYP"}, "run_in": "CAM-B3LYP", "as_run": ["The DFT code calculated the crystal as relaxed in r²SCAN, with no atom moved, in CAM-B3LYP, which has 19% exact exchange at short range and 65% at long range, with parameters fitted to molecules."], "in_general": "CAM-B3LYP (Yanai et al., 2004) and LC-ωPBE (Vydrov and Scuseria, 2006) lack a crystal's screening. Spin–orbit coupling and zero-point motion are left out. Allowing for those, in our tests CAM-B3LYP's gaps were 1 to 3 eV too wide in semiconductors and main-group oxides, and LC-ωPBE's 4 to 5, reaching 5 and 7 with partly filled d shells. CAM-B3LYP was within about 1 eV in alkali halides and alkaline-earth fluorides. The DFT code gives the levels and the moments. Our own scripts find the band edges, taking levels between the k-mesh's points from a like hybrid of shorter range."}, "notes": ["The DFT code calculated the crystal as relaxed in r²SCAN, with no atom moved, in CAM-B3LYP, which has 19% exact exchange at short range and 65% at long range, with parameters fitted to molecules."], "values": {"band_gap_by_CAM-B3LYP_in_eV": 3.54}, "structure": {"cell": {"a": 4.737}, "sites": [["Lu", "4a", 0, 0, 0], ["N", "4b", 0.5, 0.5, 0.5]], "relaxed_in": "r²SCAN", "starting_structure": "a measured one from the Crystallography Open Database"}, "notes_on_the_results": {"notes": ["Band gap (CAM-B3LYP): 3.54 eV, indirect, from Γ to X. The least direct gap is 4.35 eV, at X. r²SCAN's own gap is 0.20 eV, and its least direct gap is 0.89 eV."]}, "run_times": {"this_calculation": ["CAM-B3LYP single point (2 atoms, 8×8×8 k-mesh): 7 s on 16 vCPUs (AMD EPYC)."]}}